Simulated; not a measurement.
{"formula": "Li3YNp2Se6", "space_group": "C2/m", "property": "magnetic ground state among collinear orders", "method": {"name": "r²SCAN", "program": "dft", "known_error": "On compounds of Ce, Yb and the actinides in our tests, it told rightly whether a magnet has a net moment or is an antiferromagnet in 29 of 41, and gave moments to 30 of 43 that have no magnetic order."}, "notes": ["The moments are spins alone, and a site's is that within a sphere whose radius is about 0.4 of its atom's shortest bond.", "The values with spin–orbit coupling rest on a further run, with no atom moved and the spins started along c. All the others leave it out. A small change in an actinide's spin doesn't show that the coupling matters little.", "A partly filled 5f shell has several states in r²SCAN, and a calculation can end in one that is up to 0.1 eV per atom above the lowest, with another gap and another ranking of the magnetic orders.", "The moments on neptunium are the spins alone, without the orbital moment, which opposes the spin and is usually as large or larger. The real moments on neptunium, and their order, may be quite different, or they may vanish.", "r²SCAN puts the filled 5f levels of neptunium too high and the empty ones too low, so the real gap may be much wider than r²SCAN's.", "With spin–orbit coupling a gap in r²SCAN is usually too narrow, so it needn't be nearer the real one than the gap without."], "caution": "Some of these results are doubtful; see the notes after them.", "values": {"magnetic_order": "ferromagnetic", "kind_of_order_is_decided_in_this_method": true, "net_moment_μB_per_formula_unit": 8.0, "magnetisation_T": 0.32, "site_moments_μB": {"Np": 3.71}, "with_spin_orbit": {"sizes_of_spin_moments_μB": {"Np": 3.59}, "net_spin_moment_μB_per_formula_unit": 7.76}, "without_it_on_the_same_k_points": {"sizes_of_spin_moments_μB": {"Np": 3.71}, "net_spin_moment_μB_per_formula_unit": 8.0}, "list_of_orders": [{"order": "spins opposed in 1/3 of the Np–Np pairs at 4.15 Å and 3/4 at 6.91 Å", "energy_meV_per_magnetic_atom": -1.3}, {"order": "spins opposed in 1/3 of the Np–Np pairs at 4.15 Å and none at 6.91 Å", "energy_meV_per_magnetic_atom": -1.1}, {"order": "spins opposed in 1/3 of the Np–Np pairs at 4.15 Å and 1/4 at 6.91 Å", "energy_meV_per_magnetic_atom": -1.0}, {"order": "parallel spins", "energy_meV_per_magnetic_atom": 0}, {"order": "spins opposed in all of the Np–Np pairs at 4.15 Å and half at 6.91 Å", "energy_meV_per_magnetic_atom": 5.0}]}, "structure": {"cell": {"a": 7.191, "b": 12.459, "c": 6.91, "beta": 110.24}, "sites": [["Li", "2a", 0, 0, 0], ["Li", "4g", 0, 0.3364, 0], ["Y", "2d", 0, 0.5, 0.5], ["Np", "4h", 0, 0.167, 0.5], ["Se", "4i", 0.2578, 0, 0.7536], ["Se", "8j", 0.2519, 0.1631, 0.2449]], "relaxed_in": "r²SCAN", "starting_structure": "a calculated one from the Alexandria database"}, "ground_state": {"method": "r²SCAN", "program": "dft", "energy_above_hull_meV_per_atom": 11}, "notes_on_the_results": {"notes": ["By their coarse meshes of k-points, the list's energies can be several meV off.", "This is the lowest state found from 13 collinear starts. The list's distances and energies, per Np, are from rougher runs with fewer k-points, on the structure relaxed from parallel spins. With the full k-points, and relaxed only where that promised a gain, the best other state lies 1.2 meV per Np higher. The gap depends on the magnetic order: on the k-points of the final runs in r²SCAN, an order with opposed spins at +1.2 meV per Np has a gap about 0.4 eV wider than the given order's. The list leaves out further states, from +0.3 up."]}}